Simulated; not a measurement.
{"title": "Later ligand exchange, on hydroxylated monoclinic HfO₂(-111), with 2.3 terminal OH and 2.3 bridging OH per nm²: first BCl₃ binds at O–H and loses Cl as HCl; and in this step the grafted group loses Cl as HCl to another O–H", "sort": "later ligand exchange", "process": "Steps of this sort occur in a precursor's half-cycle of atomic layer deposition. These molecules and this surface are one of many combinations that were calculated for comparison, and need not be a working process.", "equation": "O–H* + O–BCl₂* → (O)₂BCl* + HCl", "notation": "A star marks what is bound to the surface. The atoms before a grafted atom count the surface's hydrogens that its ligands have taken, and it may be bonded to more.", "surface": "hydroxylated monoclinic HfO₂(-111), with 2.3 terminal OH and 2.3 bridging OH per nm², carrying the product of O–H* + BCl₃ → O–BCl₂* + HCl. Its B atom is bonded to two O of the face's own", "molecules": ["BCl₃, boron trichloride", "HCl, hydrogen chloride"], "series": [{"series": "on several surfaces: first BCl₃ binds at X–H and loses Cl as HCl; and in this step the grafted group loses Cl as HCl to another X–H", "what_changes": "the surface", "here": "hydroxylated monoclinic HfO₂(-111), with 2.3 terminal OH and 2.3 bridging OH per nm²"}, {"series": "on hydroxylated monoclinic HfO₂(-111), with 2.3 terminal OH and 2.3 bridging OH per nm²: first MCl₃ binds at O–H and loses Cl as HCl; and in this step the grafted group loses Cl as HCl to another O–H", "what_changes": "the central atom M", "here": "B"}, {"series": "on hydroxylated monoclinic HfO₂(-111), with 2.3 terminal OH and 2.3 bridging OH per nm²: BCl₃ loses one Cl after another, the first as it arrives from the gas", "what_changes": "the number of ligands already lost", "here": 1}], "method": {"slab": "The slab was cut from the bulk crystal, with 3 trilayers, of which the lowest is held. Water was split on it, at places that were sought with the learned potential PET-MAD and ranked in r²SCAN+rVV10. Its back has the same ending, which is held too. The cell has r²SCAN+rVV10's own lattice constants. A terminal OH can lean over to bridge two Hf at almost no change of energy, so an adsorbate can move it. On the like face of ZrO₂ every OH is bridging. For this record DFT relaxed all but the 45 held atoms of the slab's 128 (Hf₃₆BH₁₁O₇₈Cl₂), in a periodic cell of 11.87 by 12.09 Å at 114° (1.31 nm²) that is 25 Å high. Any DFT that went into making the slab beforehand, as for its lattice constants, was done in our DFT code, another plane-wave PAW code.", "dft": "Plane-wave PAW DFT in VASP 6.6.1, with a cutoff of 500 eV, the Γ point alone, Gaussian smearing of 0.01 eV and a dipole correction. Each gas is one molecule in a box, at the same cutoff. The PAW datasets are VASP's B_GW, Cl_h, H_GW, Hf_sv_GW and O_GW_new, whose projectors are applied in real space on slabs. Structures were converged on r²SCAN+rVV10's own forces, to 0.03 eV/Å unless a doubt says otherwise, by our optimiser, in which a learned potential only chooses the next point. Each energy is then a single point from a fresh start, with its total moment held at a whole number. Where a closed shell on a slab had orbitals that polarise easily, or a narrow gap, a start with opposed moments was tried too, and a triplet if that won, if the gap was narrow or, in r²SCAN+rVV10, if one atom had filled and empty levels close together. A molecule with a small gap was tried at other total moments. Other methods began from r²SCAN+rVV10's moments, and on a slab kept an open shell's total. The lowest state is given, and that search can miss a lower one. The values in HSE06-D3(BJ), rev-vdW-DF2 and RPBE are such single points on r²SCAN+rVV10's structures, and not those methods' own minima or saddles. RPBE has no dispersion term, so can put a state that dispersion binds, as it does a large adsorbed molecule, far too high. Short launches in RPBE start each run, seed its spins, and print the charges of r²SCAN+rVV10's orbitals, which they then hold still. Their energies and forces, of which VASP can warn, aren't used.", "search": "Paths were searched with the potential PET-MAD (PET-MAD-S 1.6, learned from r²SCAN without spin), with D3(BJ) added. From 16 choices of reacting atoms it relaxed 208 poses with the bonds half made, tried to climb from 32 of them to saddles, and drove the bonds from 20 other starts, and found 22 paths, repeats included. The choices were of these sorts: at an OH bonded to two Hf, with that group's own hydrogen; at an O atom bonded to three Hf, with the proton of a neighbour, an OH bonded to two Hf; with the proton of an OH bonded to two Hf, the B keeping the bonds that it has; with the proton of an OH bonded to one Hf, the B keeping the bonds that it has. A second learned potential made 171 further searches for saddles. The path that is given began as the second potential's proposal. 5 of the lowest paths were then tried in DFT. The record gives one that runs downhill from the gas if there is one, and otherwise the lowest, preferring those without side reactions. Each saddle has a negative curvature in DFT, and was followed down on both sides. A lower path, or another reaction altogether, may exist.", "zero_point_terms": "They are harmonic, from the vibrations of 11 atoms at and around the reacting bonds, with all the others held. Each is for r²SCAN+rVV10's own states, and needn't suit a method whose value is between others. DFT's are from central differences of 0.03 Å, which soften the turning of an X–H, so that a free H₂'s or HF's reads up to about 200i cm⁻¹. "}, "known_errors": ["This sort of step missed our check against measurements. Against 4 measured apparent activation energies, of silanes with silica's OH and of water with Al–CH₃, with zero-point terms added, r²SCAN+rVV10 was off by 0.27 eV on average (31% of their mean size), and too low in 2. On the same structures the error was 0.26 eV (30%) in HSE06-D3(BJ), 0.28 eV (33%) in rev-vdW-DF2, 0.48 eV (56%) in RPBE. Of 5 differences over 0.3 eV between those cases, r²SCAN+rVV10 had the right sign in 3, and was off by 0.45 eV (55%) on average. One reference was measured in supercritical CO₂, and one is our slope through two measured rates. No barrier of a metal precursor, or on a nitride, was checked. As a rough test of energies, one molecule's ligand exchanges in r²SCAN+rVV10 released this share of a whole cycle's measured heat, which includes the film's condensation: 72% for Al₂O₃. These checks, and any counts of repeated searches, are from calculations in our DFT code, another code. On our DFT code's structures for 81 cases, VASP's barriers and energies differed from that code's by a mean 0.016 eV in r²SCAN+rVV10 (1.4% of their mean size), by 0.009 eV or less in HSE06-D3(BJ) and RPBE (under 1%), and by 0.031 eV in rev-vdW-DF2 (3%). In the 38 quickest of 64 cases that were repeated whole, r²SCAN+rVV10's values differed by a median 0.013 eV (1%). But three of those searches ended with another path or site, and had values up to fourfold, or 1.5 eV, apart.", "In 97 random steps of this kind, searched with one potential, a second search with twice the tries found a path more than 0.1 eV lower, or one with no barrier, in 16, where barriers averaged 0.9 eV. Three slower ones hadn't ended, and neither search can find a mechanism that wasn't among its routes.", "In our DFT code, a finer k-mesh moved barriers and reaction energies by under 0.01 eV on average (under 1%), and by 0.17 eV at most.", "Energies are electronic ones, extrapolated to no smearing, with no zero-point, thermal or entropy terms and no spin–orbit coupling. They hold for this slab and coverage, and the slab's size wasn't varied for this case."], "doubts": ["Some of these results are doubtful; see the notes after them."], "reacting_bonds": {"site_and_mechanism": "at an OH bonded to two Hf, with that group's own hydrogen", "bonds_to_form": ["H119–Cl127", "B126–O116"], "bonds_to_break": ["O116–H119"], "bonds_free_to_break_or_stay": ["Hf107–Cl127", "B126–Cl127"]}, "outcome": "One saddle was found on the path. The path's largest rise is from the path's start to the products apart.", "values": [{"quantity": "barrier", "definition": "The energy of the saddle less that of the path's start.", "eV": {"r²SCAN+rVV10": 2.0, "HSE06-D3(BJ)": 1.95, "rev-vdW-DF2": 1.82, "RPBE": 1.37}, "agreement": "The slab's 3 methods with dispersion span 0.18 eV, or 9% of r²SCAN+rVV10's value.", "zero_point_term_to_add_eV": {"r²SCAN+rVV10": -0.11}}, {"quantity": "reverse barrier", "definition": "The energy of the saddle less that of the path's end.", "eV": {"r²SCAN+rVV10": 0.16, "HSE06-D3(BJ)": 0.1, "rev-vdW-DF2": 0.11, "RPBE": -0.1}, "agreement": "The slab's 3 methods with dispersion span 0.06 eV, or 38% of r²SCAN+rVV10's value. RPBE, without dispersion, has the opposite sign to r²SCAN+rVV10.", "zero_point_term_to_add_eV": {"r²SCAN+rVV10": 0.0}}, {"quantity": "largest rise", "definition": "Each method's own largest rise from one state to a later one, between the reactants and the products, among the states that it calculated. In r²SCAN+rVV10 it's from the path's start to the products apart.", "eV": {"r²SCAN+rVV10": 2.49, "HSE06-D3(BJ)": 2.49, "rev-vdW-DF2": 2.27, "RPBE": 1.54}, "agreement": "The slab's 3 methods with dispersion span 0.22 eV, or 9% of r²SCAN+rVV10's value.", "zero_point_term_to_add_eV": {"r²SCAN+rVV10": -0.16}}, {"quantity": "reaction energy"}, {"quantity": "reaction energy to the lowest product found"}, {"quantity": "reaction energy before anything leaves"}, {"quantity": "desorption energy of what leaves", "definition": "The energy of the products apart less that of the path's end. It includes the surface's relaxation afterwards, and no barrier to it was searched for.", "eV": {"r²SCAN+rVV10": 0.65, "HSE06-D3(BJ)": 0.64, "rev-vdW-DF2": 0.56, "RPBE": 0.07}, "agreement": "The slab's 3 methods with dispersion agree on the sign, and span 0.09 eV, or 14% of r²SCAN+rVV10's value. RPBE, without dispersion, has the same sign as r²SCAN+rVV10.", "zero_point_term_to_add_eV": {"r²SCAN+rVV10": -0.05}}], "rate_constants": {"about": "log₁₀ of rates in s⁻¹ over one saddle at one site, by harmonic transition-state theory. Each takes its method's energies, and r²SCAN+rVV10's quantum vibrations of the atoms that the zero-point terms cover, with those under 50 cm⁻¹ raised to that. The spread is that of the methods with dispersion. It isn't the whole error, since tunnelling, other paths, anharmonic motion and the other atoms' entropy are left out. None is given where a barrier is too low for the theory, or from a molecule that the method binds by under 3kT. They haven't been checked against measurements, and aren't rates of growth or etching.", "tables": [{"of": "From the path's start over the saddle. The products lie above this saddle, so the whole step can be far slower.", "rates": [{"celsius": 100, "log10_per_second": {"r²SCAN+rVV10": -12.4, "HSE06-D3(BJ)": -11.7, "rev-vdW-DF2": -10.0, "RPBE": -3.9}, "spread_in_decades": 2.4}, {"celsius": 200, "log10_per_second": {"r²SCAN+rVV10": -7.0, "HSE06-D3(BJ)": -6.4, "rev-vdW-DF2": -5.0, "RPBE": -0.3}, "spread_in_decades": 2.0}, {"celsius": 300, "log10_per_second": {"r²SCAN+rVV10": -3.4, "HSE06-D3(BJ)": -3.0, "rev-vdW-DF2": -1.8, "RPBE": 2.1}, "spread_in_decades": 1.6}, {"celsius": 400, "log10_per_second": {"r²SCAN+rVV10": -0.9, "HSE06-D3(BJ)": -0.6, "rev-vdW-DF2": 0.4, "RPBE": 3.8}, "spread_in_decades": 1.3}]}, {"of": "Backwards from the path's end over the saddle. The molecule can desorb instead, so this doesn't rank gases by how readily they react.", "rates": [{"celsius": 100, "log10_per_second": {"r²SCAN+rVV10": 10.0, "HSE06-D3(BJ)": 10.8, "rev-vdW-DF2": 10.7, "RPBE": null}, "spread_in_decades": 0.8}, {"celsius": 200, "log10_per_second": {"r²SCAN+rVV10": 10.4, "HSE06-D3(BJ)": 11.1, "rev-vdW-DF2": 11.0, "RPBE": null}, "spread_in_decades": 0.7}, {"celsius": 300, "log10_per_second": {"r²SCAN+rVV10": 10.7, "HSE06-D3(BJ)": 11.2, "rev-vdW-DF2": 11.1, "RPBE": null}, "spread_in_decades": 0.5}, {"celsius": 400, "log10_per_second": {"r²SCAN+rVV10": 10.9, "HSE06-D3(BJ)": 11.3, "rev-vdW-DF2": 11.3, "RPBE": null}, "spread_in_decades": 0.4}]}]}, "notes": ["The first search's path had its top at +1.62 eV from the surface before the step in r²SCAN+rVV10, and a saddle at which none of the step's bonds was clearly changing. So the search was repeated from another seed. That gave a path whose saddles and end reach +1.77 eV, and whose last energy, with any further reactions, is +2.31 eV. It was less sound or not clearly better, so this record gives the first. The first's last energy is +2.11 eV.", "HSE06-D3(BJ)'s exact exchange is on VASP's coarser grid (PRECFOCK = Fast). "], "states": {"about": "All of these are r²SCAN+rVV10's, unless a key names another method. An atom's number is its place in the cell, and a bonded neighbour is any atom within about 1.3 times the sum of the covalent radii, which at a saddle can be a mere contact. Energies count from the surface before the step, with any arriving gas far away. An imaginary wavenumber is from DFT's curvature along a direction that the optimiser's model gave, so its size is roughly a lower limit. Stiff vibrations are the harmonic ones above 1300 cm⁻¹, of the atoms around the reacting bonds alone. A slab's gap and edges are those of the whole thin slab at its k-points, surface states and underside included, so they aren't the material's own. Where a molecule has no bound empty level, its LUMO is a state of its box. The dipole is the whole cell's, and is positive where its positive end is on top. Bader's charges are from VASP's smooth valence density, in basins that critic2 found, and in tests lay up to 0.23 e from those of our DFT code (about 6% of Si's, and 10% of H's). ", "in_order": [{"state": "the surface before the step", "is": "a minimum", "energy_eV": 0.0, "lengths_Å": {"H119–Cl127": 3.33, "B126–O116": 3.58, "O116–H119": 0.99, "Hf107–Cl127": 2.64, "B126–Cl127": 2.02}, "stiff_vibrations_per_cm": [3248], "bonded_neighbours_Å": {"Hf107": "O96 2.00, O83 2.07, O116 2.14, O85 2.16, O114 2.19, O109 2.25, Cl127 2.64", "O116": "H119 0.99, Hf91 2.10, Hf107 2.14", "H119": "O116 0.99", "B126": "O121 1.37, O109 1.46, Cl128 1.91, Cl127 2.02, Hf97 2.62", "Cl127": "B126 2.02, Hf107 2.64"}, "bader_charges_e": {"Hf107": 2.65, "O116": -1.34, "H119": 0.69, "B126": 2.22, "Cl127": -0.66}, "gap_eV": {"r²SCAN+rVV10": 4.84, "HSE06-D3(BJ)": 5.95}, "band_edges_from_the_vacuum_eV": {"r²SCAN+rVV10": {"highest_filled": -7.48, "lowest_empty": -2.63}, "HSE06-D3(BJ)": {"highest_filled": -8.21, "lowest_empty": -2.26}}, "dipole_e_Å": -0.32}, {"state": "the path's start", "is": "a minimum", "energy_eV": -0.38, "lengths_Å": {"H119–Cl127": 3.74, "B126–O116": 1.5, "O116–H119": 0.96, "Hf107–Cl127": 2.61, "B126–Cl127": 3.52}, "stiff_vibrations_per_cm": [3787], "bonded_neighbours_Å": {"Hf107": "O96 2.06, O83 2.07, O114 2.13, O85 2.14, O116 2.23, O109 2.24, Cl127 2.61", "O116": "H119 0.96, B126 1.50, Hf107 2.23", "H119": "O116 0.96", "B126": "O121 1.39, O109 1.49, O116 1.50, Cl128 1.95, Hf97 2.59", "Cl127": "Hf91 2.54, Hf107 2.61"}, "bader_charges_e": {"Hf107": 2.65, "O116": -1.4, "H119": 0.65, "B126": 2.32, "Cl127": -0.67}, "gap_eV": {"r²SCAN+rVV10": 4.82, "HSE06-D3(BJ)": 5.9}, "dipole_e_Å": -0.17, "other_bonds_since_the_reactants": "Hf91–Cl127 and Hf106–O122 formed, and Hf91–O116 parted"}, {"state": "the saddle", "is": "a saddle", "energy_eV": 1.62, "lengths_Å": {"H119–Cl127": 1.32, "B126–O116": 1.43, "O116–H119": 1.69, "Hf107–Cl127": 3.97, "B126–Cl127": 4.34}, "angles_deg": {"O116–H119–Cl127": 163, "Hf107–Cl127–H119": 38, "B126–Cl127–H119": 2, "H119–O116–B126": 150, "Cl127–B126–O116": 16}, "stiff_vibrations_per_cm": [2335], "bonded_neighbours_Å": {"Hf107": "O116 1.98, O96 2.04, O83 2.08, O85 2.09, O114 2.12, O109 2.27, B126 2.59", "O116": "B126 1.43, Hf107 1.98", "H119": "Cl127 1.32", "B126": "O121 1.40, O116 1.43, O109 1.52, Cl128 2.03, Hf107 2.59", "Cl127": "H119 1.32"}, "bader_charges_e": {"Hf107": 2.6, "O116": -1.4, "H119": 0.43, "B126": 2.31, "Cl127": -0.47}, "gap_eV": {"r²SCAN+rVV10": 4.42, "HSE06-D3(BJ)": 5.49}, "dipole_e_Å": -0.65, "other_bonds_since_the_reactants": "Hf106–O122 formed, and Hf91–O116 parted"}, {"state": "the path's end", "is": "a minimum", "energy_eV": 1.46, "lengths_Å": {"H119–Cl127": 1.29, "B126–O116": 1.42, "O116–H119": 2.74, "Hf107–Cl127": 4.17, "B126–Cl127": 5.23}, "stiff_vibrations_per_cm": [2800], "bonded_neighbours_Å": {"Hf107": "O116 1.97, O96 2.05, O83 2.08, O85 2.09, O114 2.11, O109 2.26, B126 2.57", "O116": "B126 1.42, Hf107 1.97", "H119": "Cl127 1.29", "B126": "O121 1.40, O116 1.42, O109 1.53, Cl128 2.06, Hf107 2.57", "Cl127": "H119 1.29, Hf102 2.92"}, "bader_charges_e": {"Hf107": 2.59, "O116": -1.41, "H119": 0.38, "B126": 2.31, "Cl127": -0.35}, "gap_eV": {"r²SCAN+rVV10": 4.37, "HSE06-D3(BJ)": 5.44}, "dipole_e_Å": -0.31, "other_bonds_since_the_reactants": "Hf102–Cl127 and Hf106–O122 formed, and Hf91–O116 parted"}, {"state": "the surface after the step", "is": "a minimum", "lengths_Å": {"B126–O116": 1.41}, "bonded_neighbours_Å": {"Hf107": "O116 1.96, O96 2.06, O83 2.09, O85 2.10, O114 2.12, O109 2.29, B126 2.57", "O116": "B126 1.41, Hf107 1.96", "B126": "O121 1.40, O116 1.41, O109 1.53, Cl128 2.06, Hf107 2.57"}, "bader_charges_e": {"Hf107": 2.6, "O116": -1.39, "B126": 2.31}, "gap_eV": {"r²SCAN+rVV10": 4.32, "HSE06-D3(BJ)": 5.38}, "band_edges_from_the_vacuum_eV": {"r²SCAN+rVV10": {"highest_filled": -7.2, "lowest_empty": -2.88}, "HSE06-D3(BJ)": {"highest_filled": -7.91, "lowest_empty": -2.53}}, "dipole_e_Å": -0.45, "other_bonds_since_the_reactants": "Hf106–O122 formed, and Hf91–O116 parted"}, {"state": "the leaving gas", "is": "a molecule of HCl", "lengths_Å": {"H119–Cl127": 1.28}, "stiff_vibrations_per_cm": [2973], "bonded_neighbours_Å": {"H119": "Cl127 1.28", "Cl127": "H119 1.28"}, "bader_charges_e": {"H119": 0.29, "Cl127": -0.29}, "homo_lumo_gap_eV": {"r²SCAN+rVV10": 7.79, "HSE06-D3(BJ)": 8.31}}]}, "structures": {"about": "Positions in Å of the reacting groups and the atoms that hold them, with the vacuum along +z. The slab is periodic in its plane, so two bonded atoms may be printed a cell apart. The minima and saddles are r²SCAN+rVV10's.", "the path's start": "O83 0.43 10.02 13.68; O85 -2.37 10.94 13.95; Hf91 2.17 9.00 14.46; O96 0.76 12.52 15.11; Hf97 -3.66 9.33 14.69; Hf102 -0.44 14.31 14.81; Hf107 -0.62 10.99 15.17; O109 -1.48 8.93 15.31; O114 -1.69 12.80 15.54; O116 -1.53 10.37 17.11; H119 -2.18 10.88 17.60; O121 -3.43 8.94 16.66; B126 -2.04 9.02 16.69; Cl127 1.33 10.04 16.63; Cl128 -1.19 7.53 17.59", "the saddle": "O83 0.52 10.00 13.67; O85 -2.43 10.97 13.91; Hf91 2.23 8.95 14.35; O96 0.79 12.48 15.12; Hf97 -3.64 9.36 14.77; Hf102 -0.44 14.33 14.82; Hf107 -0.66 11.05 15.01; O109 -1.46 8.92 15.09; O114 -1.71 12.83 15.48; O116 -0.76 10.29 16.84; H119 0.04 11.29 17.95; O121 -3.08 9.45 16.69; B126 -1.70 9.25 16.57; Cl127 0.84 12.18 18.51; Cl128 -1.15 7.51 17.45", "the path's end": "O83 0.53 10.00 13.66; O85 -2.44 10.97 13.90; Hf91 2.23 8.96 14.34; O96 0.81 12.47 15.17; Hf97 -3.64 9.36 14.77; Hf102 -0.45 14.34 14.87; Hf107 -0.66 11.04 15.01; O109 -1.46 8.93 15.10; O114 -1.72 12.82 15.47; O116 -0.80 10.34 16.84; H119 -0.59 12.92 17.72; O121 -3.09 9.44 16.69; B126 -1.70 9.28 16.56; Cl127 -0.13 14.13 17.76; Cl128 -1.13 7.52 17.46"}, "notes_on_the_results": {"doubts": ["By the path's start, Hf106–O122 formed too. The equation doesn't show that, and the energies include it.", "At the saddle none of the step's own bonds is clearly forming or breaking: each is either well beyond a bond's length or little changed by the unstable mode, in which Cl127 moves most. So it's either a very loose saddle or that of another motion on the way, such as a group's turning. Values that rest on it are this path's, and a better path may lie lower.", "The path starts where B126–Cl127 parted already. No path up to there was converged, so a higher saddle may come first.", "The step draws O121 and O116, which are to hold B126, from 4.9 to 2.5 Å apart. Its energies include any strain of that, and may be far lower at a closer pair.", "This path's product lies 0.5 eV above the lowest that was found in r²SCAN+rVV10, so the rise to it is this path's alone, and the step's may be far lower."]}, "run_times": ["search for the lowest product with the learned potential PET-MAD and D3(BJ), 2 runs (128 to 130 atoms): 448 to 531 s each on 16 vCPUs (AMD EPYC, Intel Xeon).", "first guesses at the step's saddles with the learned potential PET-MAD and D3(BJ), 3 runs (128 to 130 atoms): 574 to 787 s each on 16 vCPUs (AMD EPYC).", "relaxations with a learned potential, and not DFT, 2 runs (126 to 128 atoms): 16 to 36 s each on one shared H100.", "checks of the proposed structures with the learned potential PET-MAD and D3(BJ), 4 runs (128 to 130 atoms): 46 to 200 s each on 8 vCPUs (AMD EPYC, Intel Xeon).", "r²SCAN+rVV10 relaxation in VASP, with the learned potential PET-MAD choosing the steps, 12 runs (126 to 128 atoms): 506 to 884 s each on 32 vCPUs (AMD EPYC, Intel Xeon).", "r²SCAN+rVV10 single point in VASP, after a rough start in RPBE, 18 runs (126 to 128 atoms): 331 to 906 s each on 32 vCPUs (AMD EPYC, Intel Xeon).", "r²SCAN+rVV10 relaxation of a molecule in VASP, with the learned potential PET-MAD choosing the steps, 3 runs (2 to 4 atoms): 63 to 182 s each on 8 vCPUs (AMD EPYC, Intel Xeon).", "r²SCAN+rVV10 single point of a molecule in VASP, after a rough start in RPBE, 3 runs (2 to 4 atoms): 82 to 108 s each on 8 vCPUs (AMD EPYC, Intel Xeon).", "search for the step's paths with the learned potential PET-MAD and D3(BJ), 2 runs (128 atoms): 6,944 to 7,693 s each on 16 vCPUs (AMD EPYC).", "searches for saddles and their ends with a learned potential, and not DFT, 6 runs (128 atoms): 29 to 454 s each on one shared H100.", "turning groups about their bonds, with no energies, 2 runs: 3 s each on 4 vCPUs (AMD EPYC, Intel Xeon).", "r²SCAN+rVV10 search for saddles and their ends in VASP, with the learned potential PET-MAD choosing the steps, 2 runs (128 atoms): 11,206 to 37,961 s each on 32 vCPUs (AMD EPYC).", "relaxations with the learned potential PET-MAD and D3(BJ) (126 atoms): 56 s on 16 vCPUs (AMD EPYC).", "rev-vdW-DF2 single point in VASP, after a rough start in RPBE, 9 runs (126 to 128 atoms): 295 to 543 s each on 16 vCPUs (AMD EPYC, Intel Xeon).", "RPBE single point in VASP, after a rough start in RPBE, 9 runs (126 to 128 atoms): 212 to 374 s each on 16 vCPUs (AMD EPYC, Intel Xeon).", "HSE06-D3(BJ) single point in VASP, after a rough start in RPBE, 9 runs (126 to 128 atoms): 1,111 to 1,782 s each on 32 vCPUs (AMD EPYC, Intel Xeon).", "rev-vdW-DF2 single point of a molecule in VASP, after a rough start in RPBE, 2 runs (2 atoms): 35 to 38 s each on 8 vCPUs (AMD EPYC).", "RPBE single point of a molecule in VASP, after a rough start in RPBE, 2 runs (2 atoms): 16 to 17 s each on 8 vCPUs (AMD EPYC).", "HSE06-D3(BJ) single point of a molecule in VASP, after a rough start in RPBE, 2 runs (2 atoms): 25 to 28 s each on 8 vCPUs (AMD EPYC).", "r²SCAN+rVV10 force constants by finite differences in VASP, 9 runs (126 to 128 atoms): 5,215 to 13,871 s each on 32 vCPUs (AMD EPYC, Intel Xeon).", "r²SCAN+rVV10 force constants by finite differences in VASP, 2 runs (2 atoms): 273 to 294 s each on 8 vCPUs (AMD EPYC)."]}